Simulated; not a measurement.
{"formula": "FeSO4·H2O", "space_group": "C2/c", "property": "the elastic constants, and the bulk, shear and Young's moduli", "method": {"name": "small strains, starting from the crystal as relaxed in r²SCAN", "program": "our DFT code", "run_in": "r²SCAN", "as_run": ["Our DFT code strained the relaxed crystal, in r²SCAN."], "by_quantity": ["bulk modulus: r²SCAN, Hill's mean"], "in_general": "The cell is strained slightly along each independent direction, its atoms are relaxed, and the elastic constants are read from the stresses, in the ground state's own method and magnetic order. The moduli are Hill's means for a dense polycrystal at 0 K. They say how a perfect crystal gives at first, and nothing of when it yields or breaks. Our DFT code, VASP or ABINIT gives the forces and stresses, and our own scripts fit the constants to them. Outside our DFT code they also relax the atoms, and they correct VASP's stress for its cutoff."}, "notes": ["Our DFT code strained the relaxed crystal, in r²SCAN."], "values": {"bulk_modulus_in_GPa": 52, "shear_modulus_in_GPa": 25, "Young's_modulus_in_GPa": 64}, "structure": {"cell": {"a": 6.993, "b": 7.635, "c": 7.597, "beta": 115.96}, "sites": [["Fe", "4c", 0.25, 0.25, 0], ["H", "8f", 0.0852, 0.0324, 0.7066], ["S", "4e", 0, 0.4096, 0.25], ["O", "4e", 0, 0.8924, 0.25], ["O", "8f", 0.0167, 0.3006, 0.0982], ["O", "8f", 0.1921, 0.4754, 0.8393]], "relaxed_in": "r²SCAN", "starting_structure": "a measured one from the Crystallography Open Database"}, "notes_on_the_results": {"notes": ["Elastic constants in GPa (atoms relaxed under strains of about 1%, x along a and y in the plane of a and b): C₁₁ = 125, C₁₂ = 59.7, C₁₃ = 34.7, C₂₂ = 72.3, C₂₃ = 25.4, C₃₃ = 68.7, C₄₄ = 23.9, C₅₅ = 33.3, C₆₆ = 29.6, C₁₅ = −24.4, C₂₅ = −4.0, C₃₅ = −2.4, C₄₆ = 5.3.", "A polycrystal, by Hill's mean: bulk modulus 51.8 GPa, shear modulus 24.9 GPa, Young's modulus 64.5 GPa, Poisson's ratio 0.29."]}, "run_times": {"this_calculation": ["Our DFT code, r²SCAN relaxation in a fixed cell for the elastic constants, 9 runs (36 atoms, 60 k-points, spin-polarised): from 29 s (5 steps) to 1.9 min (8 steps) on 16 vCPUs, summing to 10 min."]}}